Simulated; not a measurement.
{"formula": "Sc6AsS5", "space_group": "C2/m", "property": "relaxed structure and formation energy", "method": {"name": "r²SCAN", "program": "dft", "known_error": "On compounds other than oxides and halides in our tests, it missed measured formation enthalpies by 0.06 eV per atom and volumes by 1.6% on average. Its competing phases and elements may have used any of our builds. Put on one zero, their energies agreed within 0.13 meV per atom in nine of ten, but about one magnetic run in fifty ended in another state."}, "notes": ["A learned potential took the relaxation's first steps, and DFT finished it. No distortion of lower symmetry was looked for, except any that an order of spins or orbitals brings, so the crystal may be unstable against one.", "The hull is built from a list of measured and predicted phases of these elements, in the same method. Most of those were relaxed by a learned potential and then loosely by DFT, which in a few left the potential's cell as it was.", "In our tests the cohesive energies of 22 transition metals missed by 0.4 eV per atom on average, and a compound carries its elements' errors in proportion.", "The states at the Fermi level are averaged over about 0.1 eV.", "A label such as Sc1 counts that element's sites, in the structure's order.", "The formation energy is relative to hcp Sc (ferromagnetic in r²SCAN, unlike the real metal; the moments lower that metal by about 40 meV per Sc atom), black As (not its usual form) and orthorhombic S₈.", "Our list of phases has no other structure of this formula, so none was compared."], "structure": {"cell": {"a": 6.437, "b": 11.146, "c": 6.441, "beta": 109.44}, "sites": [["Sc", "4i", 0.2518, 0, 0.7469], ["Sc", "8j", 0.2474, 0.3325, 0.747], ["As", "2a", 0, 0, 0], ["S", "2d", 0, 0.5, 0.5], ["S", "4g", 0, 0.333, 0], ["S", "4h", 0, 0.1662, 0.5]], "relaxed_in": "r²SCAN", "before_relaxation": {"source": "a calculated one from the Alexandria database", "space_group": "C2/m", "cell": {"a": 6.44, "b": 11.166, "c": 6.458, "beta": 109.37}, "sites": [["Sc", "4i", 0.2517, 0, 0.7452], ["Sc", "8j", 0.2463, 0.3322, 0.7447], ["As", "2a", 0, 0, 0], ["S", "2d", 0, 0.5, 0.5], ["S", "4g", 0, 0.3331, 0], ["S", "4h", 0, 0.1657, 0.5]]}}, "values": {"formation_energy_eV_per_atom": -2.03, "energy_above_hull_meV_per_atom": 12, "cohesive_energy_eV_per_atom": 5.51, "band_gap_eV": 0.0, "states_at_fermi_level_per_eV_per_atom": 0.5, "unenhanced_sommerfeld_coefficient_mJ_per_K2_per_mol_of_atoms": 1.17, "density_g_per_cm3": 3.85, "volume_Å3_per_atom": 18.15, "magnetic_order": "none", "dimensions_of_bonding": 3, "is_polar": false, "nearest_neighbours_Å": {"Sc–S": 2.6, "Sc–As": 2.65}, "neighbours": {"Sc1": "5 S (1 at 2.60, 2 at 2.62 and 2 at 2.63 Å), 1 As at 2.65 Å and 12 Sc at 3.69 to 3.75 Å [ScS₅As octahedron]", "Sc2": "5 S (1 at 2.61, 1 at 2.62 and 3 at 2.63 Å), 1 As at 2.65 Å and 12 Sc at 3.68 to 3.76 Å [ScS₅As octahedron]", "As": "6 Sc at 2.65 Å", "S1": "6 Sc (2 at 2.60 and 4 at 2.62 Å)", "S2": "6 Sc at 2.63 Å", "S3": "6 Sc (2 at 2.61, 2 at 2.62 and 2 at 2.63 Å)"}, "lowest_mixture_of_other_formulas": [{"formula": "ScS", "space_group": "P6_3/mmc", "share_of_atoms": 0.75, "formation_energy_eV_per_atom": -2.123, "structure_is_by_analogy": true}, {"formula": "Sc3As2S", "space_group": "Immm", "share_of_atoms": 0.25, "formation_energy_eV_per_atom": -1.797, "structure_is_from": "OQMD"}], "energy_above_that_mixture_meV_per_atom": 12}, "notes_on_the_results": {"notes": ["Through its 1 As and 5 S, each Sc shares edges with 12 Sc, and corners with 6 Sc (Sc–S/As–Sc 179 to 180°).", "The relaxed crystal is itself among the listed phases, one from Alexandria.", "No lower state came from starting with parallel spins."]}, "run_times": {"relaxation_and_ground_state": ["The learned potential PET-MAD, first guess at the structure, which DFT may not use (12 atoms): 10 s on 4 vCPUs (Intel Xeon).", "r²SCAN single point, 2 runs (12 atoms): 11 s (180 k-points, light settings) and 16 s (36 k-points, spin-polarised) on 4 vCPUs (AMD EPYC).", "r²SCAN single point, 3 runs (12 atoms): from 8 s to 14 s (both of those: 180 k-points, spin-polarised, light settings) on 16 vCPUs (AMD EPYC), summing to 33 s.", "r²SCAN relaxation, 2 runs (12 atoms): 12 s (192 k-points, 5 steps) and 16 s (8×8×8 k-mesh, 4 steps) on 16 vCPUs (AMD EPYC).", "r²SCAN single point with band energies (12 atoms, 6×6×6 k-mesh, bands at 282 k-points): 15 s on 16 vCPUs (AMD EPYC).", "Together these used 23 vCPU-minutes."]}}